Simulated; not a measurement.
{"material": "amorphous Ta₀.₈Ti₀.₂O₂.₄ on GaN", "family": "amorphous insulators on GaN and silicon carbide", "design": {"channel": "GaN", "host": "Ta", "guest": "Ti", "share": 0.2, "nitrogen": 0}, "what": "one periodic stack of amorphous Ta₀.₈Ti₀.₂O₂.₄ and GaN(0001), with two interfaces", "formula": "Ga120Ta24Ti6H18N120O81", "method": "Quenched from the melt with the learned potential PET-MAD, and partly relaxed in r²SCAN with the channel's inner planes held. The barriers use this stack's line-up, HSE06 edges for the channel, and dielectric-dependent PBE0 edges for the vibrating glass. The channel is two mirrored halves, whose backs are capped with hydrogen and face each other across a gap.", "check_against_measurements": {"summary": "Barriers for holes were compared with 18 photoemission values from three groups, mostly of simple oxides on GaN. A change of insulator within one group's values was 0.63 eV off, against 1.03 eV for predicting no change, but among the metal oxides alone it was hardly better than predicting no change. Barriers for electrons failed the same check (1.6 eV off, no better than no change), and oxynitrides, the interface's own dipole and the other properties are unchecked.", "properties": {"barrier for holes": {"bar": "missed, with an error in a change of 0.63 eV, where 0.5 was allowed and predicting no change gives 1.03", "least_change_taken_as_resolved": "0.65 eV"}}, "failed": {"barrier for electrons": "an error in a change of 1.63 eV, against a bar of 0.50 and 1.60 for predicting no change"}}, "known_limit": "Against 12 measured cases on GaN and SiC, ten of this method's conduction edges were within about 0.8 eV, as often high as low. MgO's was about 3 eV too low, and that of an oxide of Al and Ti 1.5 eV too high. So a change in the barrier for electrons between insulators was no better than predicting none.", "caveats": ["By our own rule, a cell is partly crystallised if its cations' strongest Bragg peak is over half a perfect crystal's. Glassy ones have 0.15 to 0.4 of it, and some lie between.", "The hybrid's gaps of these glasses can miss those of real films by about 2 eV either way. Silica's is 9.9 eV against a measured 8.9 (Afanas'ev and Stesmans, 2000), and MgO's barriers on GaN are 2.3 eV for holes and 0.1 for electrons, against a measured 1.2 and 2.8 (Supardan and colleagues, 2019)."], "against_photoemission": "This very pair wasn't compared. In the check's Ta₂O₅ on GaN, the insulator's conduction edge over the channel's valence edge is 0.78 eV above one group's measured value, and the barrier for holes is 0.44 eV above one group's measured value. This design may miss by another amount.", "quench_ps": 13.8, "partly_crystallised": false, "strongest_bragg_peak_of_the_cations": 0.387, "barriers_ev": {"electrons": 0.931, "holes": 1.355}, "r2scan_gap_at_one_k_point_ev": 2.203, "largest_force_left_ev_angstrom": 0.088, "structure_from_learned_potential": {"lattice_angstrom": [[9.567, 5.524, 0.0], [-9.567, 5.524, 0.0], [0.0, 0.0, 46.131]], "sites_fractional": [["Ga", 0.9886, 0.4964, 0.6093], ["Ga", 0.1609, 0.8354, 0.6087], ["Ga", 0.9923, 0.9967, 0.6087], ["Ga", 0.1608, 0.3331, 0.6079], ["Ga", 0.3319, 0.6663, 0.6084], ["Ga", 0.3248, 0.1642, 0.6081], ["Ga", 0.4935, 0.4992, 0.6053], ["Ga", 0.6621, 0.834, 0.6077], ["Ga", 0.4924, 0.998, 0.6083], ["Ga", 0.6567, 0.3314, 0.6055], ["Ga", 0.8266, 0.6666, 0.6083], ["Ga", 0.8266, 0.1648, 0.6083], ["N", 0.1606, 0.6647, 0.5968], ["N", 0.3279, 0.0004, 0.594], ["N", 0.1589, 0.1651, 0.5949], ["N", 0.3261, 0.4984, 0.5932], ["N", 0.4956, 0.8334, 0.5943], ["N", 0.4906, 0.33, 0.5931], ["N", 0.6602, 0.6662, 0.5936], ["N", 0.8298, 0.0018, 0.5942], ["N", 0.6598, 0.1644, 0.5941], ["N", 0.8255, 0.4998, 0.5939], ["N", 0.9938, 0.8317, 0.5938], ["N", 0.9938, 0.3327, 0.5949], ["Ga", 0.1658, 0.6665, 0.553], ["Ga", 0.3328, 0.0002, 0.552], ["Ga", 0.1656, 0.1663, 0.5523], ["Ga", 0.3321, 0.4998, 0.5515], ["Ga", 0.4997, 0.8334, 0.5521], ["Ga", 0.4985, 0.3324, 0.5512], ["Ga", 0.6665, 0.667, 0.5517], ["Ga", 0.8334, 0.0005, 0.5521], ["Ga", 0.6658, 0.1657, 0.5519], ["Ga", 0.8329, 0.5007, 0.5518], ["Ga", 0.9993, 0.8333, 0.5521], ["Ga", 0.9992, 0.3333, 0.5523], ["N", 0.0, 0.5, 0.538], ["N", 0.1667, 0.8333, 0.538], ["N", 0.0, 0.0, 0.538], ["N", 0.1667, 0.3333, 0.538], ["N", 0.3333, 0.6667, 0.538], ["N", 0.3333, 0.1667, 0.538], ["N", 0.5, 0.5, 0.538], ["N", 0.6667, 0.8333, 0.538], ["N", 0.5, 0.0, 0.538], ["N", 0.6667, 0.3333, 0.538], ["N", 0.8333, 0.6667, 0.538], ["N", 0.8333, 0.1667, 0.538], ["Ga", 0.0, 0.5, 0.4956], ["Ga", 0.1667, 0.8333, 0.4956], ["Ga", 0.0, 0.0, 0.4956], ["Ga", 0.1667, 0.3333, 0.4956], ["Ga", 0.3333, 0.6667, 0.4956], ["Ga", 0.3333, 0.1667, 0.4956], ["Ga", 0.5, 0.5, 0.4956], ["Ga", 0.6667, 0.8333, 0.4956], ["Ga", 0.5, 0.0, 0.4956], ["Ga", 0.6667, 0.3333, 0.4956], ["Ga", 0.8333, 0.6667, 0.4956], ["Ga", 0.8333, 0.1667, 0.4956], ["N", 0.1667, 0.6667, 0.4817], ["N", 0.3333, 1.0, 0.4817], ["N", 0.1667, 0.1667, 0.4817], ["N", 0.3333, 0.5, 0.4817], ["N", 0.5, 0.8333, 0.4817], ["N", 0.5, 0.3333, 0.4817], ["N", 0.6667, 0.6667, 0.4817], ["N", 0.8333, 1.0, 0.4817], ["N", 0.6667, 0.1667, 0.4817], ["N", 0.8333, 0.5, 0.4817], ["N", 0.0, 0.8333, 0.4817], ["N", 1.0, 0.3333, 0.4817], ["Ga", 0.1667, 0.6667, 0.4393], ["Ga", 0.3333, 1.0, 0.4393], ["Ga", 0.1667, 0.1667, 0.4393], ["Ga", 0.3333, 0.5, 0.4393], ["Ga", 0.5, 0.8333, 0.4393], ["Ga", 0.5, 0.3333, 0.4393], ["Ga", 0.6667, 0.6667, 0.4393], ["Ga", 0.8333, 1.0, 0.4393], ["Ga", 0.6667, 0.1667, 0.4393], ["Ga", 0.8333, 0.5, 0.4393], ["Ga", 0.0, 0.8333, 0.4393], ["Ga", 1.0, 0.3333, 0.4393], ["N", 0.0, 0.5, 0.4254], ["N", 0.1667, 0.8333, 0.4254], ["N", 0.0, 0.0, 0.4254], ["N", 0.1667, 0.3333, 0.4254], ["N", 0.3333, 0.6667, 0.4254], ["N", 0.3333, 0.1667, 0.4254], ["N", 0.5, 0.5, 0.4254], ["N", 0.6667, 0.8333, 0.4254], ["N", 0.5, 0.0, 0.4254], ["N", 0.6667, 0.3333, 0.4254], ["N", 0.8333, 0.6667, 0.4254], ["N", 0.8333, 0.1667, 0.4254], ["Ga", 0.0, 0.5, 0.383], ["Ga", 0.1667, 0.8333, 0.383], ["Ga", 0.0, 0.0, 0.383], ["Ga", 0.1667, 0.3333, 0.383], ["Ga", 0.3333, 0.6667, 0.383], ["Ga", 0.3333, 0.1667, 0.383], ["Ga", 0.5, 0.5, 0.383], ["Ga", 0.6667, 0.8333, 0.383], ["Ga", 0.5, 0.0, 0.383], ["Ga", 0.6667, 0.3333, 0.383], ["Ga", 0.8333, 0.6667, 0.383], ["Ga", 0.8333, 0.1667, 0.383], ["N", 0.1667, 0.6667, 0.3691], ["N", 0.3333, 1.0, 0.3691], ["N", 0.1667, 0.1667, 0.3691], ["N", 0.3333, 0.5, 0.3691], ["N", 0.5, 0.8333, 0.3691], ["N", 0.5, 0.3333, 0.3691], ["N", 0.6667, 0.6667, 0.3691], ["N", 0.8333, 1.0, 0.3691], ["N", 0.6667, 0.1667, 0.3691], ["N", 0.8333, 0.5, 0.3691], ["N", 0.0, 0.8333, 0.3691], ["N", 1.0, 0.3333, 0.3691], ["H", 0.3333, 1.0, 0.347], ["H", 0.1667, 0.1667, 0.347], ["H", 0.3333, 0.5, 0.347], ["H", 0.5, 0.8333, 0.347], ["H", 0.6667, 0.6667, 0.347], ["H", 0.6667, 0.1667, 0.347], ["H", 0.8333, 0.5, 0.347], ["H", 0.0, 0.8333, 0.347], ["H", 1.0, 0.3333, 0.347], ["Ga", 0.0045, 0.4999, 0.0014], ["Ga", 0.1685, 0.8317, 0.0021], ["Ga", 0.0011, 0.0016, 0.0001], ["Ga", 0.1705, 0.339, 0.9997], ["Ga", 0.342, 0.6709, 0.9998], ["Ga", 0.3379, 0.1654, 0.9991], ["Ga", 0.5012, 0.5004, 0.9981], ["Ga", 0.6712, 0.8391, 0.0004], ["Ga", 0.5017, 0.9993, 0.0015], ["Ga", 0.6679, 0.3322, 0.0005], ["Ga", 0.8358, 0.6675, 0.9991], ["Ga", 0.8365, 0.1675, 0.0], ["N", 0.1722, 0.6661, 0.0139], ["N", 0.3348, 0.9999, 0.015], ["N", 0.1716, 0.17, 0.0122], ["N", 0.338, 0.5028, 0.0142], ["N", 0.5039, 0.8348, 0.0151], ["N", 0.5016, 0.3345, 0.013], ["N", 0.6686, 0.668, 0.0122], ["N", 0.8368, 0.0025, 0.0151], ["N", 0.669, 0.1668, 0.0138], ["N", 0.8357, 0.501, 0.0143], ["N", 0.0011, 0.8337, 0.0135], ["N", 0.0026, 0.3331, 0.0143], ["Ga", 0.168, 0.6664, 0.0564], ["Ga", 0.3338, 0.0005, 0.0567], ["Ga", 0.1676, 0.1674, 0.0554], ["Ga", 0.3343, 0.5006, 0.056], ["Ga", 0.5004, 0.8332, 0.0566], ["Ga", 0.5, 0.3337, 0.0557], ["Ga", 0.6666, 0.6666, 0.0554], ["Ga", 0.8336, 0.0003, 0.0565], ["Ga", 0.6673, 0.1667, 0.0562], ["Ga", 0.8336, 0.5004, 0.0562], ["Ga", 0.9995, 0.8332, 0.0561], ["Ga", 0.0004, 0.3329, 0.0563], ["N", 0.0, 0.5, 0.0702], ["N", 0.1667, 0.8333, 0.0702], ["N", 0.0, 0.0, 0.0702], ["N", 0.1667, 0.3333, 0.0702], ["N", 0.3333, 0.6667, 0.0702], ["N", 0.3333, 0.1667, 0.0702], ["N", 0.5, 0.5, 0.0702], ["N", 0.6667, 0.8333, 0.0702], ["N", 0.5, 0.0, 0.0702], ["N", 0.6667, 0.3333, 0.0702], ["N", 0.8333, 0.6667, 0.0702], ["N", 0.8333, 0.1667, 0.0702], ["Ga", 0.0, 0.5, 0.1126], ["Ga", 0.1667, 0.8333, 0.1126], ["Ga", 0.0, 0.0, 0.1126], ["Ga", 0.1667, 0.3333, 0.1126], ["Ga", 0.3333, 0.6667, 0.1126], ["Ga", 0.3333, 0.1667, 0.1126], ["Ga", 0.5, 0.5, 0.1126], ["Ga", 0.6667, 0.8333, 0.1126], ["Ga", 0.5, 0.0, 0.1126], ["Ga", 0.6667, 0.3333, 0.1126], ["Ga", 0.8333, 0.6667, 0.1126], ["Ga", 0.8333, 0.1667, 0.1126], ["N", 0.1667, 0.6667, 0.1265], ["N", 0.3333, 1.0, 0.1265], ["N", 0.1667, 0.1667, 0.1265], ["N", 0.3333, 0.5, 0.1265], ["N", 0.5, 0.8333, 0.1265], ["N", 0.5, 0.3333, 0.1265], ["N", 0.6667, 0.6667, 0.1265], ["N", 0.8333, 1.0, 0.1265], ["N", 0.6667, 0.1667, 0.1265], ["N", 0.8333, 0.5, 0.1265], ["N", 0.0, 0.8333, 0.1265], ["N", 1.0, 0.3333, 0.1265], ["Ga", 0.1667, 0.6667, 0.1689], ["Ga", 0.3333, 1.0, 0.1689], ["Ga", 0.1667, 0.1667, 0.1689], ["Ga", 0.3333, 0.5, 0.1689], ["Ga", 0.5, 0.8333, 0.1689], ["Ga", 0.5, 0.3333, 0.1689], ["Ga", 0.6667, 0.6667, 0.1689], ["Ga", 0.8333, 1.0, 0.1689], ["Ga", 0.6667, 0.1667, 0.1689], ["Ga", 0.8333, 0.5, 0.1689], ["Ga", 0.0, 0.8333, 0.1689], ["Ga", 1.0, 0.3333, 0.1689], ["N", 0.0, 0.5, 0.1828], ["N", 0.1667, 0.8333, 0.1828], ["N", 0.0, 0.0, 0.1828], ["N", 0.1667, 0.3333, 0.1828], ["N", 0.3333, 0.6667, 0.1828], ["N", 0.3333, 0.1667, 0.1828], ["N", 0.5, 0.5, 0.1828], ["N", 0.6667, 0.8333, 0.1828], ["N", 0.5, 0.0, 0.1828], ["N", 0.6667, 0.3333, 0.1828], ["N", 0.8333, 0.6667, 0.1828], ["N", 0.8333, 0.1667, 0.1828], ["Ga", 0.0, 0.5, 0.2252], ["Ga", 0.1667, 0.8333, 0.2252], ["Ga", 0.0, 0.0, 0.2252], ["Ga", 0.1667, 0.3333, 0.2252], ["Ga", 0.3333, 0.6667, 0.2252], ["Ga", 0.3333, 0.1667, 0.2252], ["Ga", 0.5, 0.5, 0.2252], ["Ga", 0.6667, 0.8333, 0.2252], ["Ga", 0.5, 0.0, 0.2252], ["Ga", 0.6667, 0.3333, 0.2252], ["Ga", 0.8333, 0.6667, 0.2252], ["Ga", 0.8333, 0.1667, 0.2252], ["N", 0.1667, 0.6667, 0.2391], ["N", 0.3333, 1.0, 0.2391], ["N", 0.1667, 0.1667, 0.2391], ["N", 0.3333, 0.5, 0.2391], ["N", 0.5, 0.8333, 0.2391], ["N", 0.5, 0.3333, 0.2391], ["N", 0.6667, 0.6667, 0.2391], ["N", 0.8333, 1.0, 0.2391], ["N", 0.6667, 0.1667, 0.2391], ["N", 0.8333, 0.5, 0.2391], ["N", 0.0, 0.8333, 0.2391], ["N", 1.0, 0.3333, 0.2391], ["H", 0.3333, 1.0, 0.2612], ["H", 0.1667, 0.1667, 0.2612], ["H", 0.3333, 0.5, 0.2612], ["H", 0.5, 0.8333, 0.2612], ["H", 0.6667, 0.6667, 0.2612], ["H", 0.6667, 0.1667, 0.2612], ["H", 0.8333, 0.5, 0.2612], ["H", 0.0, 0.8333, 0.2612], ["H", 1.0, 0.3333, 0.2612], ["O", 0.1612, 0.874, 0.6471], ["O", 0.8533, 0.1656, 0.9603], ["O", 0.5932, 0.3644, 0.6989], ["Ta", 0.8057, 0.8171, 0.6714], ["O", 0.3749, 0.7575, 0.8553], ["Ta", 0.3082, 0.4933, 0.6704], ["O", 0.6191, 0.0549, 0.8504], ["O", 0.2334, 0.4461, 0.7985], ["O", 0.8223, 0.3297, 0.8574], ["O", 0.8537, 0.6862, 0.8771], ["O", 0.1098, 0.122, 0.7023], ["O", 0.8169, 0.6847, 0.6473], ["Ti", 0.9166, 0.5464, 0.7432], ["O", 0.1912, 0.9513, 0.8573], ["O", 0.0608, 0.6468, 0.7175], ["O", 0.0408, 0.597, 0.8498], ["Ti", 0.8685, 0.5136, 0.8637], ["Ti", 0.4687, 0.3283, 0.6665], ["O", 0.8353, 0.6436, 0.9589], ["O", 0.7814, 0.3637, 0.7566], ["O", 0.9766, 0.9996, 0.961], ["O", 0.6868, 0.9785, 0.9133], ["O", 0.9961, 0.1663, 0.9085], ["O", 0.311, 0.0273, 0.6949], ["O", 0.9751, 0.9385, 0.7538], ["O", 0.8522, 0.3506, 0.7054], ["O", 0.5253, 0.7301, 0.8048], ["O", 0.4399, 0.2212, 0.8483], ["Ta", 0.0376, 0.8619, 0.8876], ["O", 0.6674, 0.8155, 0.8595], ["O", 0.9877, 0.9859, 0.6489], ["O", 0.3773, 0.8116, 0.7033], ["O", 0.8149, 0.1206, 0.7405], ["O", 0.679, 0.8824, 0.9614], ["Ta", 0.2405, 0.6802, 0.7284], ["O", 0.9837, 0.8426, 0.6932], ["O", 0.2657, 0.6073, 0.9104], ["O", 0.4753, 0.4902, 0.9582], ["O", 0.4657, 0.9784, 0.6475], ["O", 0.2277, 0.5316, 0.7019], ["Ta", 0.5973, 0.5203, 0.7183], ["O", 0.2681, 0.8405, 0.7531], ["O", 0.9571, 0.6741, 0.7728], ["O", 0.5166, 0.5227, 0.7548], ["O", 0.7792, 0.5797, 0.7295], ["O", 0.3608, 0.6492, 0.6474], ["Ti", 0.8056, 0.1884, 0.8369], ["O", 0.139, 0.4466, 0.8677], ["Ta", 0.6935, 0.7249, 0.8902], ["O", 0.4705, 0.4641, 0.8138], ["Ta", 0.1248, 0.2795, 0.8792], ["O", 0.1186, 0.7431, 0.8945], ["O", 0.9953, 0.4986, 0.9614], ["O", 0.7249, 0.477, 0.8355], ["O", 0.0717, 0.2391, 0.7532], ["O", 0.2795, 0.3722, 0.9051], ["O", 0.355, 0.133, 0.9601], ["Ta", 0.5558, 0.8799, 0.8347], ["O", 0.1924, 0.3932, 0.9609], ["O", 0.6262, 0.3175, 0.6465], ["O", 0.0733, 0.0587, 0.8094], ["O", 0.9468, 0.1666, 0.8511], ["Ta", 0.543, 0.416, 0.8445], ["O", 0.4002, 0.9067, 0.9129], ["O", 0.2158, 0.228, 0.8514], ["O", 0.5414, 0.696, 0.915], ["O", 0.9033, 0.2794, 0.802], ["O", 0.3184, 0.1777, 0.6493], ["Ta", 0.3793, 0.9888, 0.7782], ["O", 0.4574, 0.9261, 0.8045], ["Ta", 0.7818, 0.3109, 0.6672], ["O", 0.5749, 0.5272, 0.8776], ["O", 0.0701, 0.5061, 0.7578], ["Ta", 0.0612, 0.3606, 0.7791], ["Ta", 0.8415, 0.4898, 0.9441], ["O", 0.3882, 0.6873, 0.9599], ["Ta", 0.0023, 0.8491, 0.7865], ["O", 0.1693, 0.3562, 0.6483], ["Ta", 0.5243, 0.8597, 0.9344], ["Ta", 0.8642, 0.0364, 0.9365], ["Ta", 0.9646, 0.0668, 0.7281], ["Ta", 0.7122, 0.2043, 0.7332], ["O", 0.751, 0.9919, 0.8162], ["O", 0.973, 0.9604, 0.8642], ["O", 0.8549, 0.855, 0.9122], ["Ti", 0.9064, 0.986, 0.8309], ["O", 0.8492, 0.4766, 0.904], ["O", 0.1835, 0.9074, 0.8012], ["O", 0.6941, 0.8511, 0.6466], ["O", 0.3507, 0.6389, 0.7559], ["O", 0.8254, 0.9574, 0.7017], ["O", 0.482, 0.9738, 0.9618], ["Ta", 0.303, 0.9708, 0.939], ["Ta", 0.2064, 0.6479, 0.8764], ["O", 0.6206, 0.1332, 0.6948], ["O", 0.4712, 0.4706, 0.6453], ["Ta", 0.2518, 0.0955, 0.8305], ["O", 0.37, 0.1431, 0.7953], ["O", 0.1823, 0.8289, 0.9621], ["Ti", 0.4422, 0.9811, 0.6849], ["O", 0.8045, 0.1777, 0.6481], ["O", 0.6469, 0.6742, 0.695], ["O", 0.4019, 0.4148, 0.6953], ["O", 0.864, 0.8097, 0.8131], ["Ta", 0.1365, 0.9828, 0.6751], ["O", 0.1649, 0.986, 0.9156], ["Ta", 0.3387, 0.5057, 0.9371], ["O", 0.5313, 0.094, 0.7523], ["O", 0.6869, 0.3399, 0.9605], ["O", 0.9253, 0.4594, 0.6476], ["Ta", 0.4235, 0.5692, 0.7844]]}, "structure_after_r2scan": {"lattice_angstrom": [[9.567, 5.524, 0.0], [-9.567, 5.524, 0.0], [0.0, 0.0, 46.131]], "sites_fractional": [["Ga", 0.9908, 0.4982, 0.6097], ["Ga", 0.1636, 0.836, 0.6084], ["Ga", 0.9959, 0.9986, 0.6088], ["Ga", 0.1632, 0.3345, 0.6082], ["Ga", 0.3346, 0.6673, 0.6084], ["Ga", 0.3278, 0.1654, 0.608], ["Ga", 0.4962, 0.5002, 0.6053], ["Ga", 0.6652, 0.8356, 0.6083], ["Ga", 0.4952, 0.9991, 0.6084], ["Ga", 0.6596, 0.3323, 0.6052], ["Ga", 0.8293, 0.6682, 0.6086], ["Ga", 0.8287, 0.1672, 0.609], ["N", 0.163, 0.6654, 0.5967], ["N", 0.331, 0.0017, 0.594], ["N", 0.162, 0.1668, 0.595], ["N", 0.3286, 0.4992, 0.5932], ["N", 0.4984, 0.8345, 0.5944], ["N", 0.4931, 0.3311, 0.593], ["N", 0.6628, 0.6678, 0.5939], ["N", 0.8327, 0.004, 0.5946], ["N", 0.6624, 0.1654, 0.5941], ["N", 0.828, 0.5013, 0.594], ["N", 0.9964, 0.8332, 0.5939], ["N", 0.9962, 0.3345, 0.5952], ["Ga", 0.166, 0.6664, 0.553], ["Ga", 0.3334, 0.0005, 0.552], ["Ga", 0.1659, 0.1665, 0.5523], ["Ga", 0.3323, 0.4998, 0.5515], ["Ga", 0.5002, 0.8336, 0.5521], ["Ga", 0.4987, 0.3325, 0.5511], ["Ga", 0.667, 0.6674, 0.5518], ["Ga", 0.8337, 0.0009, 0.5523], ["Ga", 0.6661, 0.1657, 0.5519], ["Ga", 0.8333, 0.5011, 0.5519], ["Ga", 0.9995, 0.8335, 0.5521], ["Ga", 0.9993, 0.3334, 0.5525], ["N", 0.0, 0.5, 0.538], ["N", 0.1667, 0.8333, 0.538], ["N", 0.0, 0.0, 0.538], ["N", 0.1667, 0.3333, 0.538], ["N", 0.3333, 0.6667, 0.538], ["N", 0.3333, 0.1667, 0.538], ["N", 0.5, 0.5, 0.538], ["N", 0.6667, 0.8333, 0.538], ["N", 0.5, 0.0, 0.538], ["N", 0.6667, 0.3333, 0.538], ["N", 0.8333, 0.6667, 0.538], ["N", 0.8333, 0.1667, 0.538], ["Ga", 0.0, 0.5, 0.4956], ["Ga", 0.1667, 0.8333, 0.4956], ["Ga", 0.0, 0.0, 0.4956], ["Ga", 0.1667, 0.3333, 0.4956], ["Ga", 0.3333, 0.6667, 0.4956], ["Ga", 0.3333, 0.1667, 0.4956], ["Ga", 0.5, 0.5, 0.4956], ["Ga", 0.6667, 0.8333, 0.4956], ["Ga", 0.5, 0.0, 0.4956], ["Ga", 0.6667, 0.3333, 0.4956], ["Ga", 0.8333, 0.6667, 0.4956], ["Ga", 0.8333, 0.1667, 0.4956], ["N", 0.1667, 0.6667, 0.4817], ["N", 0.3333, 1.0, 0.4817], ["N", 0.1667, 0.1667, 0.4817], ["N", 0.3333, 0.5, 0.4817], ["N", 0.5, 0.8333, 0.4817], ["N", 0.5, 0.3333, 0.4817], ["N", 0.6667, 0.6667, 0.4817], ["N", 0.8333, 1.0, 0.4817], ["N", 0.6667, 0.1667, 0.4817], ["N", 0.8333, 0.5, 0.4817], ["N", 0.0, 0.8333, 0.4817], ["N", 1.0, 0.3333, 0.4817], ["Ga", 0.1667, 0.6667, 0.4393], ["Ga", 0.3333, 1.0, 0.4393], ["Ga", 0.1667, 0.1667, 0.4393], ["Ga", 0.3333, 0.5, 0.4393], ["Ga", 0.5, 0.8333, 0.4393], ["Ga", 0.5, 0.3333, 0.4393], ["Ga", 0.6667, 0.6667, 0.4393], ["Ga", 0.8333, 1.0, 0.4393], ["Ga", 0.6667, 0.1667, 0.4393], ["Ga", 0.8333, 0.5, 0.4393], ["Ga", 0.0, 0.8333, 0.4393], ["Ga", 1.0, 0.3333, 0.4393], ["N", 0.0, 0.5, 0.4254], ["N", 0.1667, 0.8333, 0.4254], ["N", 0.0, 0.0, 0.4254], ["N", 0.1667, 0.3333, 0.4254], ["N", 0.3333, 0.6667, 0.4254], ["N", 0.3333, 0.1667, 0.4254], ["N", 0.5, 0.5, 0.4254], ["N", 0.6667, 0.8333, 0.4254], ["N", 0.5, 0.0, 0.4254], ["N", 0.6667, 0.3333, 0.4254], ["N", 0.8333, 0.6667, 0.4254], ["N", 0.8333, 0.1667, 0.4254], ["Ga", 0.0, 0.5, 0.383], ["Ga", 0.1667, 0.8333, 0.383], ["Ga", 0.0, 0.0, 0.383], ["Ga", 0.1667, 0.3333, 0.383], ["Ga", 0.3333, 0.6667, 0.383], ["Ga", 0.3333, 0.1667, 0.383], ["Ga", 0.5, 0.5, 0.383], ["Ga", 0.6667, 0.8333, 0.383], ["Ga", 0.5, 0.0, 0.383], ["Ga", 0.6667, 0.3333, 0.383], ["Ga", 0.8333, 0.6667, 0.383], ["Ga", 0.8333, 0.1667, 0.383], ["N", 0.1667, 0.6667, 0.3691], ["N", 0.3333, 1.0, 0.3691], ["N", 0.1667, 0.1667, 0.3691], ["N", 0.3333, 0.5, 0.3691], ["N", 0.5, 0.8333, 0.3691], ["N", 0.5, 0.3333, 0.3691], ["N", 0.6667, 0.6667, 0.3691], ["N", 0.8333, 1.0, 0.3691], ["N", 0.6667, 0.1667, 0.3691], ["N", 0.8333, 0.5, 0.3691], ["N", 0.0, 0.8333, 0.3691], ["N", 1.0, 0.3333, 0.3691], ["H", 0.3333, 1.0, 0.347], ["H", 0.1667, 0.1667, 0.347], ["H", 0.3333, 0.5, 0.347], ["H", 0.5, 0.8333, 0.347], ["H", 0.6667, 0.6667, 0.347], ["H", 0.6667, 0.1667, 0.347], ["H", 0.8333, 0.5, 0.347], ["H", 0.0, 0.8333, 0.347], ["H", 1.0, 0.3333, 0.347], ["Ga", 0.0055, 0.4989, 0.0014], ["Ga", 0.1698, 0.8308, 0.002], ["Ga", 0.0017, 0.0, 0.0001], ["Ga", 0.1715, 0.3377, 0.9998], ["Ga", 0.343, 0.6691, 0.9999], ["Ga", 0.3389, 0.1636, 0.9989], ["Ga", 0.5019, 0.4985, 0.9985], ["Ga", 0.672, 0.8379, 0.0006], ["Ga", 0.5023, 0.9975, 0.0013], ["Ga", 0.669, 0.3306, 0.0005], ["Ga", 0.8363, 0.6659, 0.9987], ["Ga", 0.8377, 0.1661, 0.9997], ["N", 0.1734, 0.665, 0.0139], ["N", 0.3359, 0.9986, 0.015], ["N", 0.1726, 0.1686, 0.0121], ["N", 0.3389, 0.5015, 0.0144], ["N", 0.5047, 0.8336, 0.0151], ["N", 0.5027, 0.3326, 0.013], ["N", 0.6698, 0.6669, 0.0122], ["N", 0.8378, 0.0017, 0.0151], ["N", 0.6701, 0.1651, 0.0136], ["N", 0.8366, 0.5, 0.0142], ["N", 0.0018, 0.8319, 0.0133], ["N", 0.0033, 0.3319, 0.0141], ["Ga", 0.1681, 0.6662, 0.0563], ["Ga", 0.3339, 0.0003, 0.0567], ["Ga", 0.1678, 0.1672, 0.0554], ["Ga", 0.3343, 0.5004, 0.0561], ["Ga", 0.5004, 0.8331, 0.0567], ["Ga", 0.5001, 0.3334, 0.0557], ["Ga", 0.6669, 0.6665, 0.0554], ["Ga", 0.8337, 0.0004, 0.0565], ["Ga", 0.6674, 0.1664, 0.0561], ["Ga", 0.8336, 0.5003, 0.0562], ["Ga", 0.9995, 0.8329, 0.056], ["Ga", 0.0003, 0.3327, 0.0563], ["N", 0.0, 0.5, 0.0702], ["N", 0.1667, 0.8333, 0.0702], ["N", 0.0, 0.0, 0.0702], ["N", 0.1667, 0.3333, 0.0702], ["N", 0.3333, 0.6667, 0.0702], ["N", 0.3333, 0.1667, 0.0702], ["N", 0.5, 0.5, 0.0702], ["N", 0.6667, 0.8333, 0.0702], ["N", 0.5, 0.0, 0.0702], ["N", 0.6667, 0.3333, 0.0702], ["N", 0.8333, 0.6667, 0.0702], ["N", 0.8333, 0.1667, 0.0702], ["Ga", 0.0, 0.5, 0.1126], ["Ga", 0.1667, 0.8333, 0.1126], ["Ga", 0.0, 0.0, 0.1126], ["Ga", 0.1667, 0.3333, 0.1126], ["Ga", 0.3333, 0.6667, 0.1126], ["Ga", 0.3333, 0.1667, 0.1126], ["Ga", 0.5, 0.5, 0.1126], ["Ga", 0.6667, 0.8333, 0.1126], ["Ga", 0.5, 0.0, 0.1126], ["Ga", 0.6667, 0.3333, 0.1126], ["Ga", 0.8333, 0.6667, 0.1126], ["Ga", 0.8333, 0.1667, 0.1126], ["N", 0.1667, 0.6667, 0.1265], ["N", 0.3333, 1.0, 0.1265], ["N", 0.1667, 0.1667, 0.1265], ["N", 0.3333, 0.5, 0.1265], ["N", 0.5, 0.8333, 0.1265], ["N", 0.5, 0.3333, 0.1265], ["N", 0.6667, 0.6667, 0.1265], ["N", 0.8333, 1.0, 0.1265], ["N", 0.6667, 0.1667, 0.1265], ["N", 0.8333, 0.5, 0.1265], ["N", 0.0, 0.8333, 0.1265], ["N", 1.0, 0.3333, 0.1265], ["Ga", 0.1667, 0.6667, 0.1689], ["Ga", 0.3333, 1.0, 0.1689], ["Ga", 0.1667, 0.1667, 0.1689], ["Ga", 0.3333, 0.5, 0.1689], ["Ga", 0.5, 0.8333, 0.1689], ["Ga", 0.5, 0.3333, 0.1689], ["Ga", 0.6667, 0.6667, 0.1689], ["Ga", 0.8333, 1.0, 0.1689], ["Ga", 0.6667, 0.1667, 0.1689], ["Ga", 0.8333, 0.5, 0.1689], ["Ga", 0.0, 0.8333, 0.1689], ["Ga", 1.0, 0.3333, 0.1689], ["N", 0.0, 0.5, 0.1828], ["N", 0.1667, 0.8333, 0.1828], ["N", 0.0, 0.0, 0.1828], ["N", 0.1667, 0.3333, 0.1828], ["N", 0.3333, 0.6667, 0.1828], ["N", 0.3333, 0.1667, 0.1828], ["N", 0.5, 0.5, 0.1828], ["N", 0.6667, 0.8333, 0.1828], ["N", 0.5, 0.0, 0.1828], ["N", 0.6667, 0.3333, 0.1828], ["N", 0.8333, 0.6667, 0.1828], ["N", 0.8333, 0.1667, 0.1828], ["Ga", 0.0, 0.5, 0.2252], ["Ga", 0.1667, 0.8333, 0.2252], ["Ga", 0.0, 0.0, 0.2252], ["Ga", 0.1667, 0.3333, 0.2252], ["Ga", 0.3333, 0.6667, 0.2252], ["Ga", 0.3333, 0.1667, 0.2252], ["Ga", 0.5, 0.5, 0.2252], ["Ga", 0.6667, 0.8333, 0.2252], ["Ga", 0.5, 0.0, 0.2252], ["Ga", 0.6667, 0.3333, 0.2252], ["Ga", 0.8333, 0.6667, 0.2252], ["Ga", 0.8333, 0.1667, 0.2252], ["N", 0.1667, 0.6667, 0.2391], ["N", 0.3333, 1.0, 0.2391], ["N", 0.1667, 0.1667, 0.2391], ["N", 0.3333, 0.5, 0.2391], ["N", 0.5, 0.8333, 0.2391], ["N", 0.5, 0.3333, 0.2391], ["N", 0.6667, 0.6667, 0.2391], ["N", 0.8333, 1.0, 0.2391], ["N", 0.6667, 0.1667, 0.2391], ["N", 0.8333, 0.5, 0.2391], ["N", 0.0, 0.8333, 0.2391], ["N", 1.0, 0.3333, 0.2391], ["H", 0.3333, 1.0, 0.2612], ["H", 0.1667, 0.1667, 0.2612], ["H", 0.3333, 0.5, 0.2612], ["H", 0.5, 0.8333, 0.2612], ["H", 0.6667, 0.6667, 0.2612], ["H", 0.6667, 0.1667, 0.2612], ["H", 0.8333, 0.5, 0.2612], ["H", 0.0, 0.8333, 0.2612], ["H", 1.0, 0.3333, 0.2612], ["O", 0.1707, 0.8743, 0.6467], ["O", 0.8543, 0.1617, 0.96], ["O", 0.6051, 0.3677, 0.6974], ["Ta", 0.8169, 0.8245, 0.6715], ["O", 0.382, 0.7541, 0.856], ["Ta", 0.3175, 0.4951, 0.6698], ["O", 0.6314, 0.05, 0.8511], ["O", 0.2419, 0.4468, 0.7981], ["O", 0.8353, 0.3251, 0.856], ["O", 0.8578, 0.6795, 0.8784], ["O", 0.1291, 0.1273, 0.7012], ["O", 0.8237, 0.6883, 0.6477], ["Ti", 0.9267, 0.5406, 0.7411], ["O", 0.1952, 0.9431, 0.8576], ["O", 0.0759, 0.6488, 0.7167], ["O", 0.0469, 0.5957, 0.8506], ["Ti", 0.8726, 0.5052, 0.8638], ["Ti", 0.4756, 0.3294, 0.6666], ["O", 0.8346, 0.6372, 0.9585], ["O", 0.7936, 0.3622, 0.7582], ["O", 0.9766, 0.9952, 0.9612], ["O", 0.6884, 0.9722, 0.9132], ["O", 0.9993, 0.1615, 0.9085], ["O", 0.3242, 0.0291, 0.6945], ["O", 0.9963, 0.9412, 0.753], ["O", 0.8593, 0.3627, 0.7066], ["O", 0.5346, 0.7255, 0.8054], ["O", 0.4468, 0.2143, 0.8489], ["Ta", 0.0419, 0.8549, 0.8877], ["O", 0.6678, 0.8045, 0.8602], ["O", 0.9969, 0.9888, 0.6491], ["O", 0.3938, 0.8147, 0.7035], ["O", 0.8419, 0.1328, 0.7406], ["O", 0.6807, 0.8784, 0.9616], ["Ta", 0.2543, 0.6818, 0.7283], ["O", 0.9956, 0.8456, 0.6931], ["O", 0.2699, 0.6021, 0.9108], ["O", 0.4772, 0.4843, 0.9588], ["O", 0.4783, 0.9846, 0.6478], ["O", 0.2412, 0.5332, 0.7019], ["Ta", 0.6079, 0.5242, 0.7179], ["O", 0.2783, 0.8419, 0.7528], ["O", 0.9695, 0.6705, 0.7711], ["O", 0.5293, 0.5249, 0.7545], ["O", 0.7882, 0.5753, 0.7285], ["O", 0.3657, 0.6509, 0.6472], ["Ti", 0.8167, 0.1818, 0.8362], ["O", 0.1448, 0.4429, 0.868], ["Ta", 0.6959, 0.7161, 0.891], ["O", 0.4762, 0.4571, 0.8136], ["Ta", 0.1292, 0.2744, 0.8792], ["O", 0.1233, 0.7374, 0.8959], ["O", 0.9958, 0.4957, 0.9613], ["O", 0.7293, 0.4697, 0.836], ["O", 0.0981, 0.24, 0.7526], ["O", 0.2826, 0.3661, 0.9056], ["O", 0.3563, 0.1281, 0.9602], ["Ta", 0.5628, 0.8739, 0.8355], ["O", 0.1942, 0.3892, 0.961], ["O", 0.6312, 0.3211, 0.6459], ["O", 0.0852, 0.0562, 0.8093], ["O", 0.9564, 0.1601, 0.8507], ["Ta", 0.547, 0.409, 0.8447], ["O", 0.4019, 0.9001, 0.913], ["O", 0.2235, 0.221, 0.8524], ["O", 0.5435, 0.6882, 0.9159], ["O", 0.9171, 0.2705, 0.8011], ["O", 0.3238, 0.1784, 0.6491], ["Ta", 0.3913, 0.9865, 0.7786], ["O", 0.4653, 0.9216, 0.8055], ["Ta", 0.7861, 0.3195, 0.6681], ["O", 0.5783, 0.5186, 0.8781], ["O", 0.0803, 0.5008, 0.7562], ["Ta", 0.0733, 0.3565, 0.7778], ["Ta", 0.8421, 0.484, 0.9437], ["O", 0.3906, 0.6824, 0.9603], ["Ta", 0.017, 0.8444, 0.7852], ["O", 0.175, 0.3569, 0.6486], ["Ta", 0.526, 0.8539, 0.9345], ["Ta", 0.866, 0.0321, 0.9362], ["Ta", 0.9867, 0.0712, 0.7277], ["Ta", 0.7278, 0.2056, 0.7345], ["O", 0.758, 0.9833, 0.8162], ["O", 0.9723, 0.9478, 0.8636], ["O", 0.857, 0.8512, 0.9124], ["Ti", 0.9155, 0.9783, 0.8297], ["O", 0.8491, 0.4638, 0.9036], ["O", 0.1948, 0.9016, 0.8018], ["O", 0.7016, 0.8551, 0.6471], ["O", 0.3612, 0.6405, 0.7563], ["O", 0.8415, 0.9651, 0.7018], ["O", 0.4832, 0.969, 0.9617], ["Ta", 0.3054, 0.9672, 0.9388], ["Ta", 0.2122, 0.6446, 0.8767], ["O", 0.6338, 0.1369, 0.696], ["O", 0.4771, 0.4731, 0.6453], ["Ta", 0.2594, 0.0889, 0.8308], ["O", 0.3787, 0.1385, 0.7955], ["O", 0.1846, 0.8265, 0.9621], ["Ti", 0.4572, 0.9844, 0.6853], ["O", 0.8091, 0.187, 0.6487], ["O", 0.6601, 0.6815, 0.6957], ["O", 0.4138, 0.4184, 0.6954], ["O", 0.8763, 0.8051, 0.8112], ["Ta", 0.1489, 0.9843, 0.6746], ["O", 0.166, 0.9818, 0.9157], ["Ta", 0.3416, 0.4999, 0.9372], ["O", 0.5494, 0.0913, 0.7539], ["O", 0.6894, 0.3351, 0.9606], ["O", 0.9291, 0.4665, 0.6482], ["Ta", 0.4337, 0.567, 0.7845]]}, "definitions": "The barrier for holes is the channel's valence edge less the insulator's, and that for electrons is the insulator's conduction edge less the channel's. By our own rule, the glass's valence edge passes over one filled level for every 20 anions, which in oxides usually puts it 0.2 to 0.7 eV under the highest, and with nitrogen can put it further. Its conduction edge passes over up to as many empty levels that are spread over fewer than ten atoms.", "run_times": ["r²SCAN and HSE06 on the channel's crystal (4 atoms): 11 s on 16 vCPUs (Intel Xeon).", "melt, quench and vibrations of the glass with PET-MAD, 6 runs (102 atoms): 1,696 to 1,771 s each on 4 vCPUs (AMD EPYC).", "r²SCAN relaxation of the glass in the DFT code, 6 runs (102 atoms): 335 to 1,285 s each on 16 vCPUs (AMD EPYC, Intel Xeon).", "levels of the glass in the DFT code, once with HSE06 and twice with dielectric-dependent PBE0, 6 runs (102 atoms): 290 to 463 s each on 16 vCPUs (AMD EPYC, Intel Xeon).", "melt and quench of the insulator on the channel with PET-MAD, 10 runs (279 atoms): 1,245 to 2,553 s each on 16 vCPUs (AMD EPYC).", "r²SCAN relaxation of the stack in the DFT code, 10 runs (369 atoms): 307 to 922 s each on 16 vCPUs (AMD EPYC, Intel Xeon)."]}